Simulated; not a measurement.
{"formula": "SrScGa", "space_group": "P4/nmm", "property": "plasma frequency and Fermi velocity", "method": {"name": "r²SCAN", "program": "The DFT code and BoltzTraP2 26.3.1", "known_error": "In our tests on 28 metals, its plasma frequencies missed the measured ones by 13% in the median and were mostly too high, most of all in the magnets Fe and FeSn, at 1.7 and 2.6 times the measured."}, "notes": ["BoltzTraP2 interpolated the bands from 198 irreducible k-points. The sums over the Fermi surface are at 300 K, without spin–orbit coupling. The plasma frequency is Drude's, unscreened. All electrons are taken to have one mean free path λ, which isn't calculated. Correlations that make electrons heavier are left out.", "These are the figures of the magnetic order that is given, and can change much with that order.", "The remaining notes are on the crystal's structure and ground state.", "r²SCAN can give a metal moments that are too large, or that the real one lacks, and can choose the wrong order."], "structure": {"origin_choice": 2, "cell": {"a": 3.695, "c": 12.321}, "sites": [["Sr", "2c", 0.25, 0.25, 0.1464], ["Sc", "2c", 0.25, 0.25, 0.423], ["Ga", "2c", 0.25, 0.25, 0.6748]], "relaxed_in": "r²SCAN", "starting_structure": "a calculated one from the Alexandria database"}, "values": {"plasma_frequency_eV": 3.12, "rms_fermi_velocity_1e5_m_per_s": 4.91, "resistivity_times_mean_free_path_1e-16_ohm_m2": 26.1, "lowest_plasma_frequency_eV": 0.52, "highest_plasma_frequency_eV": 3.8, "resistivity_times_mean_free_path_along_best_axis_1e-16_ohm_m2": 17.6, "resistivity_times_mean_free_path_along_worst_axis_1e-16_ohm_m2": 700}, "ground_state": {"method": "r²SCAN", "program": "dft", "energy_above_hull_meV_per_atom": 84, "magnetic_order": "antiferromagnetic"}, "notes_on_the_results": {"notes": ["The plasma frequency is 3.80 eV in the ab plane and 0.52 along c, with a root mean square of 3.12. On their own k-mesh, these sums have 0.43 states per eV and atom at the Fermi level.", "The resistivity times λ is 17.6 × 10⁻¹⁶ Ω m² in the ab plane and 700 along c, with a harmonic mean of 26.1.", "The remaining notes are on the crystal's structure and ground state.", "Another structure of this formula, one built by analogy with a form of SrScPt, in space group P4/nmm too but with its atoms arranged differently, lies 76 meV per atom below the crystal."]}, "run_times": {"this_property": ["r²SCAN single point with band energies, 5 runs (12 atoms, 256 k-points, spin-polarised): from 15 s (bands at 84 k-points) to 61 s (bands at 320 k-points) on 16 vCPUs, summing to 2.9 min.", "BoltzTraP2, band interpolation and Boltzmann transport, 3 runs (12 atoms, 18 bands): from 6 s (84 irreducible k-points) to 9 s (198 irreducible k-points) on 4 vCPUs (Intel Xeon), summing to 22 s.", "Together these used 47 vCPU-minutes."]}}